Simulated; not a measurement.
{"formula": "InGeF5", "space_group": "C2/m", "property": "refractive index and optical absorption", "method": {"name": "r²SCAN+rVV10 by independent particles, moved to HSE06's gap, without excitons, local fields, phonons or spin–orbit coupling", "program": "dft", "known_error": "In our tests on 54 crystals with direct gaps over 1.2 eV, it missed the refractive index measured below the gap by 3% on average, while Abbe numbers were about a quarter too high, and absorption near the edge was often only half the measured."}, "notes": ["Local fields would lower the index and the absorption most for light polarised perpendicular to its layers. In our tests on four layered semiconductors, that index less the one within the layers was 0.2 to 0.6 too high, so a large birefringence may be half the real one, and a small one many times too small or of the wrong sign.", "The onsets rest on HSE06's gap, which is too narrow in such halides, and leave out excitons, which lower a real edge and so take back part of that error. In our tests on five, that gap lay from 1.5 eV under the measured edge of absorption to 0.3 above it.", "Coordinates of k are in the reciprocal axes of the conventional cell.", "The remaining notes are on the crystal's structure and ground state.", "The gap of a halide in r²SCAN+rVV10 is typically 25 to 35% too narrow, by our tests."], "caution": "The crystal's structure or ground state is in some doubt; see the notes after the results.", "structure": {"cell": {"a": 9.576, "b": 4.085, "c": 6.593, "beta": 124.91}, "sites": [["In", "2a", 0, 0, 0], ["Ge", "2d", 0, 0.5, 0.5], ["F", "2b", 0, 0.5, 0], ["F", "4i", 0.0513, 0, 0.3531], ["F", "4i", 0.2605, 0, 0.1714]], "relaxed_in": "r²SCAN+rVV10", "starting_structure": "a calculated one from the Alexandria database"}, "values": {"refractive_index_at_long_wavelengths": 1.64, "electronic_permittivity": 2.69, "refractive_index_at_589_nm": 1.67, "refractive_index_at_589_nm_by_polarisation": {"at 23° from a": 1.64, "along b": 1.68, "at 58° from c": 1.69}, "birefringence_at_long_wavelengths": 0.05, "birefringence_at_589_nm": 0.046, "abbe_number": 31, "onset_of_direct_absorption_at_1_per_μm_eV": 5.11, "onset_above_band_gap_eV": 1.1, "onset_of_direct_absorption_at_10_per_μm_eV": 5.16, "direct_absorption_at_589_nm_per_μm": 0, "efficiency_of_an_ideal_solar_cell_0.5_μm_thick_by_direct_absorption_percent": 0.0}, "ground_state": {"method": "r²SCAN+rVV10", "program": "dft", "energy_above_hull_meV_per_atom": 158, "magnetic_order": "none"}, "notes_on_the_results": {"notes": ["Every transition is moved up by 1.08 eV, which makes the least direct gap 5.11 eV, as in HSE06. The band gap in HSE06 is 4.01 eV, and without phonons nothing is absorbed between the two.", "The transition across r²SCAN+rVV10's least direct gap, at a point near k = (0.46, 0, −0.62), is weak: its Kane energy 2|p|²/m is 0.95 eV, as a mean over polarisations. The first transition at that point whose mean Kane energy is 1 eV or more lies 2.00 eV higher. But absorption is strong just above that gap, so the transition across the least direct gap doesn't describe the edge.", "Some polarisation reaches 1 per μm at 5.11 eV, and at 5.58 eV all of them do, a spread of 0.47 eV. The first polarisation lies at 9° from c and the last along b, 90° apart.", "Up to 12 eV, the mean ε₂, smoothed by 0.1 eV, has peaks of 2.9 at 6.3 eV, 2.8 at 8.0 eV and 1.7 at 11.1 eV.", "The remaining notes are on the crystal's structure and ground state.", "The crystal's relaxation moved far from the starting structure."]}, "run_times": {"this_property": ["HSE06 single point with band energies (7 atoms, 60 k-points, bands at 6 k-points): 9 s on 16 vCPUs (AMD EPYC).", "r²SCAN+rVV10 single point with independent-particle optics (7 atoms, 180 k-points, 90-point k-mesh for the optics, 54 bands, k·p interpolation between the k-points): 27 s on 4 vCPUs (AMD EPYC).", "r²SCAN+rVV10 single point with independent-particle optics (7 atoms, 180 k-points, 1 k-point for the optics, 14 empty bands): 15 s on 4 vCPUs (Intel Xeon).", "Together these used 5.2 vCPU-minutes."]}}